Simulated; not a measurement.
{"formula": "LaZrCu10", "space_group": "Pmmm", "property": "relaxed structure and formation energy", "method": {"name": "r²SCAN", "program": "dft", "known_error": "On alloys and other crystals with few anions or none in our tests, it missed measured formation enthalpies by 0.05 eV per atom and volumes by 1.5% on average. Its competing phases and elements may have used any of our builds. Put on one zero, their energies agreed within 0.13 meV per atom in nine of ten, but about one magnetic run in fifty ended in another state."}, "notes": ["A learned potential took the relaxation's first steps, and DFT finished it. No distortion of lower symmetry was looked for, except any that an order of spins or orbitals brings, so the crystal may be unstable against one.", "The hull is built from a list of measured and predicted phases of these elements, in the same method. Most of those were relaxed by a learned potential and then loosely by DFT, which in a few left the potential's cell as it was.", "In our tests the cohesive energies of 22 transition metals missed by 0.4 eV per atom on average, and a compound carries its elements' errors in proportion.", "The states at the Fermi level are averaged over about 0.1 eV.", "A label such as Cu1 counts that element's sites, in the structure's order.", "The formation energy is relative to double hcp La, ω-Zr (lower in r²SCAN than its usual form) and fcc Cu.", "Our list of phases has no other structure of this formula, so none was compared."], "values": {"formation_energy_eV_per_atom": -0.097, "energy_above_hull_meV_per_atom": 44, "cohesive_energy_eV_per_atom": 4.14, "band_gap_eV": 0.0, "states_at_fermi_level_per_eV_per_atom": 0.68, "unenhanced_sommerfeld_coefficient_mJ_per_K2_per_mol_of_atoms": 1.6, "density_g_per_cm3": 8.23, "volume_Å3_per_atom": 14.56, "magnetic_order": "none", "dimensions_of_bonding": 3, "is_polar": false, "nearest_neighbours_Å": {"Cu–Cu": 2.42, "Zr–Cu": 2.76, "La–Cu": 2.94}, "neighbours": {"La": "18 Cu at 2.94 to 3.31 Å", "Zr": "18 Cu at 2.76 to 3.21 Å", "Cu1": "8 Cu (4 at 2.42 and 4 at 2.44 Å) and 4 Zr at 3.21 Å [distorted icosahedron]", "Cu2": "8 Cu (4 at 2.56 and 4 at 2.58 Å) and 4 La at 3.21 Å [distorted icosahedron]", "Cu3": "9 Cu at 2.44 to 2.86 Å, 2 Zr at 2.83 Å and 1 La at 2.97 Å", "Cu4": "9 Cu at 2.46 to 3.13 Å, 1 Zr at 2.76 Å and 2 La at 2.94 Å", "Cu5": "8 Cu at 2.42 to 2.58 Å, 2 Zr at 3.13 Å and 2 La at 3.31 Å [icosahedron]"}, "lowest_mixture_of_other_formulas": [{"formula": "LaCu5", "space_group": "P6/mmm", "share_of_atoms": 0.415, "formation_energy_eV_per_atom": -0.137, "structure_is_from": "the Materials Project"}, {"formula": "Zr14Cu51", "space_group": "P-6", "share_of_atoms": 0.387, "formation_energy_eV_per_atom": -0.176, "structure_is_from": "the Materials Project"}, {"formula": "LaCu13", "space_group": "Fm-3c", "share_of_atoms": 0.198, "formation_energy_eV_per_atom": -0.077, "structure_is_from": "the Materials Project"}], "energy_above_that_mixture_meV_per_atom": 44}, "structure": {"cell": {"a": 4.053, "b": 4.976, "c": 8.663}, "sites": [["La", "1a", 0, 0, 0], ["Zr", "1g", 0, 0.5, 0.5], ["Cu", "1d", 0.5, 0, 0.5], ["Cu", "1f", 0.5, 0.5, 0], ["Cu", "2q", 0, 0, 0.3434], ["Cu", "2r", 0, 0.5, 0.1809], ["Cu", "4v", 0.5, 0.2571, 0.2629]], "relaxed_in": "r²SCAN", "before_relaxation": {"source": "a calculated one from the Alexandria database", "space_group": "Pmmm", "cell": {"a": 4.104, "b": 5.039, "c": 8.715}, "sites": [["La", "1a", 0, 0, 0], ["Zr", "1g", 0, 0.5, 0.5], ["Cu", "1d", 0.5, 0, 0.5], ["Cu", "1f", 0.5, 0.5, 0], ["Cu", "2q", 0, 0, 0.3433], ["Cu", "2r", 0, 0.5, 0.1796], ["Cu", "4v", 0.5, 0.2568, 0.2616]]}}, "notes_on_the_results": {"notes": ["No lower state came from starting with parallel or opposed spins."]}, "run_times": {"relaxation_and_ground_state": ["The learned potential PET-MAD, first guess at the structure, which DFT may not use (12 atoms): 8 s on 4 vCPUs (AMD EPYC).", "r²SCAN single point, 8 runs (12 atoms): from 19 s (180 k-points, light settings) to 49 s (180 k-points, spin-polarised, light settings) on 4 vCPUs (Intel Xeon), summing to 4.8 min.", "r²SCAN single point, 5 runs (24 atoms, spin-polarised, light settings): from 11 s (96 k-points) to 22 s (108 k-points) on 16 vCPUs, summing to 89 s.", "r²SCAN relaxation (12 atoms, 252 k-points, 5 steps): 10 s on 16 vCPUs (AMD EPYC).", "r²SCAN single point with band energies (12 atoms, 252 k-points, bands at 236 k-points): 25 s on 16 vCPUs (Intel Xeon).", "Together these used 53 vCPU-minutes."]}}